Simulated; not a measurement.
{"formula": "TiCo3P2", "space_group": "C2/m", "property": "altermagnetism and spin splitting", "method": {"name": "r²SCAN", "program": "dft", "known_error": "Its classing of a given order agreed with a second analysis for all 137 antiferromagnets in our tests, so it is as sure as the calculated order and structure."}, "notes": ["The remaining notes are on the crystal's structure and ground state.", "r²SCAN puts the magnetic metals Cr, Fe and Co too low in energy beside many of their compounds, so one that has been made can seem unstable, most of all where that element is among its competing phases.", "r²SCAN can give a metal moments that are too large, or that the real one lacks, and can choose the wrong order."], "caution": "The crystal's structure or ground state is in some doubt; see the notes after the results.", "values": {"is_altermagnet": false, "largest_spin_moment_within_a_sphere_μB": 0.55}, "structure": {"cell": {"a": 14.393, "b": 3.487, "c": 8.688, "beta": 107.73}, "sites": [["Ti", "2a", 0, 0, 0], ["Ti", "4i", 0.1488, 0, 0.6843], ["Co", "2d", 0, 0.5, 0.5], ["Co", "4i", 0.0382, 0, 0.3302], ["Co", "4i", 0.2173, 0, 0.3892], ["Co", "4i", 0.3199, 0, 0.0359], ["Co", "4i", 0.3872, 0, 0.8035], ["P", "4i", 0.197, 0, 0.1321], ["P", "4i", 0.3607, 0, 0.5438], ["P", "4i", 0.457, 0, 0.2149]], "relaxed_in": "r²SCAN", "starting_structure": "a guess, made by putting other elements into a known structure and scaling its cell"}, "ground_state": {"method": "r²SCAN", "program": "dft", "energy_above_hull_meV_per_atom": 87, "magnetic_order": "antiferromagnetic", "kind_of_order_is_decided_in_this_method": false}, "notes_on_the_results": {"notes": ["In the calculated order, spins are parallel out to 3.68 Å, and opposed in all of the Co5–Co5 pairs at 3.93 Å and in none of the Co2–Co3 pairs at 4.02 Å. That leaves out the Co atoms with smaller moments. An element's sites are numbered as they come in the structure. The real crystal's pattern can be another.", "It isn't an altermagnet, since a translation takes one spin's atoms to the other's, which makes the two spins' bands the same at every k-point. None of the orders that were searched is one.", "The remaining notes are on the crystal's structure and ground state.", "The magnetic order is undecided, since the lowest states are too close to rank with confidence."]}}